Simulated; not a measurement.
{"formula": "Mg14CuSb", "space_group": "P-6m2", "property": "Bader charges", "method": {"name": "r²SCAN, with Bader's analysis of the density", "program": "our DFT code", "known_error": "In our tests on over 100 crystals, our DFT code's and VASP's mean charges of an element differed by 0.01 e in the median, and by about 0.3 e at most, in perchlorates, where our DFT code's match a calculation with all the electrons."}, "notes": ["A Bader charge is not an oxidation state: in a salt it's usually smaller, and in an alloy it also counts how the atoms share the space.", "Our own script averages the atoms' charges, and gives any maximum of the density on a bond between two like atoms of a non-metal or metalloid to those atoms.", "Electrons between the atoms, as in an electride, count as an atom's unless the density has a maximum there.", "The values leave out spin–orbit coupling."], "caution": "Some of these results are doubtful; see the notes after them.", "values": {"mean_charges_e": {"Mg": null, "Cu": -2.88, "Sb": -2.71}, "mean_basin_volumes_Å3": {"Mg": 12.2, "Cu": 44.0, "Sb": 50.2}, "electrons_outside_the_atoms_per_formula_unit": null}, "structure": {"cell": {"a": 6.266, "c": 10.147}, "sites": [["Mg", "2g", 0, 0, 0.2515], ["Mg", "3j", 0.8352, 0.1648, 0], ["Mg", "3k", 0.8329, 0.1671, 0.5], ["Mg", "6n", 0.4979, 0.5021, 0.2391], ["Cu", "1c", "1/3", "2/3", 0], ["Sb", "1d", "1/3", "2/3", 0.5]], "relaxed_in": "r²SCAN", "starting_structure": "a calculated one from the Alexandria database"}, "ground_state": {"method": "r²SCAN", "program": "our DFT code", "energy_above_hull_meV_per_atom": 91, "magnetic_order": "none"}, "notes_on_the_results": {"notes": ["The density has maxima away from the nuclei, whose 8.25 electrons per formula unit belong to no atom.", "Some are so faint that a small change of the density could remove them. Mg has +0.99 e with them and about +0.54 without, so its charge is not settled.", "The basins leave out 23% of the cell, where the density is under 0.001 electrons per bohr³ or belongs to no atom.", "The remaining notes are on the crystal's structure and ground state.", "Learned potentials relaxed some other structures of this formula and put them higher, and DFT didn't calculate them, so one may still be lower."]}, "run_times": {"this_property": ["Our DFT code, r²SCAN single point with Bader charges (16 atoms, 847 k-points): 69 s on 16 vCPUs (Intel Xeon)."]}}